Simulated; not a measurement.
{"formula": "GaHf4Se8", "space_group": "R-3m", "property": "relaxed structure and formation energy", "method": {"name": "r²SCAN+rVV10", "program": "dft"}, "notes": ["A learned potential took the relaxation's first steps, and DFT finished it. No distortion of lower symmetry was looked for, except any that an order of spins or orbitals brings, so the crystal may be unstable against one.", "The values with spin–orbit coupling rest on a further run, with no atom moved. All the others leave it out.", "The hull is built from a list of measured and predicted phases of these elements, in the same method. Most of those were relaxed by a learned potential and then loosely by DFT, which in a few left the potential's cell as it was.", "In our tests the cohesive energies of 22 transition metals missed by 0.4 eV per atom on average, and a compound carries its elements' errors in proportion.", "The states at the Fermi level are averaged over about 0.1 eV.", "A label such as Hf1 counts that element's sites, in the structure's order.", "Our list of phases has no other structure of this formula, so none was compared."], "values": {"formation_energy_eV_per_atom": -1.36, "energy_above_hull_meV_per_atom": 66, "cohesive_energy_eV_per_atom": 5.31, "band_gap_eV": 0.0, "states_at_fermi_level_per_eV_per_atom": 0.31, "unenhanced_sommerfeld_coefficient_mJ_per_K2_per_mol_of_atoms": 0.73, "density_g_per_cm3": 7.03, "volume_Å3_per_atom": 25.72, "magnetic_order": "none", "formation_energy_with_spin_orbit_eV_per_atom": -1.358, "band_gap_with_spin_orbit_eV": 0.0, "states_at_fermi_level_with_spin_orbit_per_eV_per_atom": 0.31, "dimensions_of_bonding": 3, "is_polar": false, "nearest_neighbours_Å": {"Hf–Se": 2.67, "Ga–Se": 2.86}, "neighbours": {"Ga": "6 Se at 2.86 Å [GaSe₆ octahedron, angles 82 to 98°]", "Hf1": "6 Se at 2.67 Å [HfSe₆ octahedron]", "Hf2": "6 Se (2 at 2.67 and 4 at 2.69 Å) [HfSe₆ octahedron]", "Se1": "3 Hf at 2.67 Å", "Se2": "3 Hf (1 at 2.67 and 2 at 2.69 Å) and 1 Ga at 2.86 Å"}, "shortest_distances_of_other_pairs_Å": {"Hf–Hf": 3.73}, "lowest_mixture_of_other_formulas": [{"formula": "HfSe2", "space_group": "P-3m1", "share_of_atoms": 0.923, "formation_energy_eV_per_atom": -1.545, "structure_is_from": "the Materials Project"}, {"formula": "Ga", "share_of_atoms": 0.077}], "energy_above_that_mixture_meV_per_atom": 66}, "structure": {"cell": {"a": 7.459, "c": 20.822}, "sites": [["Ga", "3a", 0, 0, 0], ["Hf", "3b", 0, 0, 0.5], ["Hf", "9d", 0.5, 0, 0.5], ["Se", "6c", 0, 0, 0.2424], ["Se", "18h", 0.1657, 0.8343, 0.5767]], "relaxed_in": "r²SCAN+rVV10", "before_relaxation": {"source": "a calculated one from the Alexandria database", "space_group": "R-3m", "cell": {"a": 7.495, "c": 22.17}, "sites": [["Ga", "3a", 0, 0, 0], ["Hf", "3b", 0, 0, 0.5], ["Hf", "9d", 0.5, 0, 0.5], ["Se", "6c", 0, 0, 0.2381], ["Se", "18h", 0.166, 0.834, 0.5726]]}}, "notes_on_the_results": {"notes": ["Through its 6 Se, Ga shares edges with 6 Hf, and corners with 6 Hf. Through its 6 Se, Hf1 shares edges with 6 Hf, and corners with 6 Ga. Through its 6 Se, Hf2 shares edges with 2 Ga and 6 Hf.", "The formation energy is relative to α-Ga, hcp Hf and trigonal Se.", "No lower state came from starting with parallel spins. The first, coarse run had moments, which died in the relaxation."], "on_the_method": {"known_error": "On compounds with a large volume per atom in our tests, it missed measured formation enthalpies by 0.06 eV per atom and volumes by 1.7% on average. Its competing phases and elements may have used any of our builds. Put on one zero, their energies agreed within 0.13 meV per atom in nine of ten, but about one magnetic run in fifty ended in another state."}}, "run_times": {"relaxation_and_ground_state": ["The learned potential PET-MAD, first guess at the structure, which DFT may not use (13 atoms): 13 s on 4 vCPUs (AMD EPYC).", "r²SCAN+rVV10 single point, 5 runs (13 atoms): from 13 s (100 k-points, spin-polarised, light settings) to 34 s (100 k-points, light settings) on 4 vCPUs, summing to 2.1 min.", "r²SCAN+rVV10 relaxation (13 atoms, 100 k-points, spin-polarised, 6 steps): 6 s on one H100 GPU.", "r²SCAN+rVV10 relaxation (13 atoms, 100 k-points, spin-polarised, 6 steps): 23 s on 16 vCPUs (AMD EPYC).", "r²SCAN+rVV10 single point with band energies (13 atoms, 162 k-points, bands at 90 k-points): 50 s on 4 vCPUs (Intel Xeon Platinum 8488C).", "r²SCAN+rVV10 single point with density of states (13 atoms, 4×4×4 k-mesh, 8×8×8 k-mesh for the density of states): 38 s on 4 vCPUs (AMD EPYC).", "r²SCAN+rVV10+SOC single point with density of states (13 atoms, 4×4×4 k-mesh, 8×8×8 k-mesh for the density of states): 29 s on 16 vCPUs (AMD EPYC).", "Together these used 29 vCPU-minutes and 6 s of an H100."]}}